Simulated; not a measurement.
{"formula": "Ba2Ag5AmS6", "space_group": "C2/m", "property": "orbital make-up of the electronic states", "method": {"name": "r²SCAN, with Löwdin's projections of the states", "program": "our DFT code", "known_error": "In our tests on 61 crystals, our DFT code and VASP agreed within 0.05 eV on a centre and 1 point on a share nine times in ten, but another choice of orbitals often changes a share by 10 to 60% of itself, and typically moves a centre by 0.1 eV, or by 0.3 for an early metal's d and 0.7 for a metal's p."}, "notes": ["Our DFT code projects the states on free atoms' orbitals, made orthogonal by Löwdin's method, and our own script averages over energy, so counts and shares are approximate.", "A shell's centre is the mean energy of the middle 80% of its filled states, over all its element's atoms, and its marks are the means around their 10% and 90% points. Its count includes its share of the bonds, so a formally empty shell has one too.", "Energies are from the Fermi level, and states are counted down to −12 eV, or −17 for Ba 5p, Am 6d and S 3p. A shell may have gaps between its marks, so its centre is a mean and needn't be a level. Weight in a distant band can pull a mark far out, and the centre too.", "In reality the 5f states of Am are much changed by spin–orbit coupling and by correlation, which are left out, so their figures are only a rough guide.", "Densities of states are of both spins, and are converged to about 5%, except beside narrow peaks and in dips. Those at the Fermi level are averaged over about 0.1 eV, so beside a steep edge they take in its tail.", "The rest of the states lies in shells that aren't named, such as most elements' outer s, or in no orbital, as between the atoms. Most metals' empty p shells aren't projected on, so their neighbours' counts and shares take in part of that weight.", "The empty d shell of Ba is projected on for the shares, and not for the counts.", "The d shells of Ba and Am are wide enough to take in part of the neighbours' states, so their weight in the filled states and at the Fermi level can be too high.", "These states are calculated without spin–orbit coupling, which would split Ba 5p.", "The remaining notes are on the crystal's structure and ground state.", "Nearly all the compounds of Am from which the hull is built are copies of like elements' compounds, so a missing competing phase is likelier than usual.", "A partly filled 5f shell has several states in r²SCAN, and a calculation can end in one that is up to 0.1 eV per atom above the lowest, with another gap and another ranking of the magnetic orders. In our tests against measurement, r²SCAN bound trivalent americium too weakly, by about 0.8 eV for each Am atom, and tetravalent by 0.4. So it can make americium divalent where it really isn't.", "The ground state's moments on americium are the spins alone, without the orbital moments that spin–orbit coupling brings. In trivalent americium, the usual kind, the orbital moment cancels the spin, so americium may really have no moment.", "r²SCAN puts the filled 5f levels of americium too high and the empty ones too low, which can close a gap, and then makes its magnetic order unreliable.", "r²SCAN can give a metal moments that are too large, or that the real one lacks, and can choose the wrong order."], "caution": "The crystal's structure or ground state is in some doubt; see the notes after the results.", "values": {"filled_shells": {"Ag 4d": {"electrons_per_atom": 9.8, "centre_eV": -3.85, "lower_mark_eV": -5.1, "upper_mark_eV": -2.0}, "Ba 5p": {"electrons_per_atom": 6.0, "centre_eV": -12.95, "lower_mark_eV": -13.7, "upper_mark_eV": -12.0}, "Am 6d": {"electrons_per_atom": 2.1, "centre_eV": null, "lower_mark_eV": null, "upper_mark_eV": -1.7}, "Am 5f": {"electrons_per_atom": 6.4, "centre_eV": -1.06, "lower_mark_eV": -2.0, "upper_mark_eV": -0.4}, "S 3p": {"electrons_per_atom": 5.0, "centre_eV": -2.84, "lower_mark_eV": -5.0, "upper_mark_eV": -0.9}}, "states_at_the_fermi_level_per_eV_per_atom": 0.15, "mean_states_per_eV_per_atom_in_ranges_from_the_fermi_level": {"−1.5 to 0 eV": 0.71, "−0.3 to 0 eV": 0.15, "0 to 0.3 eV": 0.23, "0 to 1.5 eV": 0.047}, "shares_at_the_fermi_level_percent": {"Am 5f": 68, "S 3p": 23, "Ag 4d": 4, "Ba 5d": 1, "the rest": 3}, "states_at_the_fermi_level_per_eV_per_atom_of_its_element": {"Ag 4d": 0.018, "Ba 5d": 0.016, "Am 6d": 0.005, "Am 5f": 1.44, "S 3p": 0.08}}, "structure": {"cell": {"a": 13.995, "b": 4.229, "c": 11.181, "beta": 94.63}, "sites": [["Ag", "2a", 0, 0, 0], ["Ag", "4i", 0.0192, 0, 0.2542], ["Ag", "4i", 0.3556, 0, 0.0389], ["Ba", "4i", 0.2525, 0, 0.705], ["Am", "2d", 0, 0.5, 0.5], ["S", "4i", 0.1279, 0, 0.452], ["S", "4i", 0.1581, 0, 0.1], ["S", "4i", 0.4131, 0, 0.263]], "relaxed_in": "r²SCAN", "starting_structure": "a guess, made by putting other elements into another crystal's structure, with its cell estimated from like compounds, by learned potentials and a fit to DFT's volumes"}, "ground_state": {"method": "r²SCAN", "program": "our DFT code", "energy_above_hull_meV_per_atom": 0, "magnetic_order": "ferromagnetic", "kind_of_order_is_decided_in_this_method": false}, "notes_on_the_results": {"notes": ["Part of Am 6d lies far down, among the s bands, which pull its lower mark down to −12.9 eV, and can pull its centre too, which comes out at −4.96 eV, so neither is given as a value.", "Within 1.5 eV of the Fermi level the density of states, per eV and atom and averaged over about 0.1 eV, is highest (1.32) at −0.85 eV. Unaveraged, it is under 0.002, as in a gap or a very light band, from about +0.36 to +1.46 eV.", "The remaining notes are on the crystal's structure and ground state.", "The magnetic order is undecided, since the lowest states are too close to rank with confidence.", "The ground state's bands, in r²SCAN, touch or overlap only slightly, and that functional can close a real gap.", "Spin–orbit coupling takes the ground state's density of states at the Fermi level from 0.15 to 0.18 per eV per atom."]}, "run_times": {"this_property": ["Our DFT code, r²SCAN single point with density of states, 2 runs (14 atoms, 324 k-points, 1,536-point k-mesh for the density of states, spin-polarised): 2.1 to 10 min each on 16 vCPUs.", "Of these, the runs added for the analysis of the shells (methods run: r²SCAN) used 34 vCPU-minutes.", "Of these, the runs added for the analysis of the Fermi level (methods run: r²SCAN) used 2.7 vCPU-hours.", "A calculation may also rest on runs that weren't added for it."]}}